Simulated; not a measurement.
{"material": "amorphous SiO₂/largely crystalline HfO₂ with an oxide layer of 75% Gd and 25% In", "family": "dipole layers between amorphous silica and largely crystalline hafnia", "design": {"dopant": "Gd", "codopant": "In", "share": 25}, "added_cations_1e14_per_cm2": {"Gd": 5.44, "In": 1.81}, "method": "Learned potentials made this structure. NEP89 quenched the two films, and PET-MAD relaxed them, and then, with every mass set to 25 u, melted the middle of the stack at 5000 K, held it at 3200 K for 4.5 ps, cooled it to 1400 K in 9 ps and then to 100 K, and relaxed it. r²SCAN in VASP at 420 eV (PAW, Γ point, dipole correction) then relaxed it for up to 12 steps, towards 0.12 eV/Å. Atoms tagged 0 stayed where the potentials put them, and those tagged 2 moved as one body. A threshold shift is the vacuum step of a blank, which is the same stack with a layer of HfO₂, less this stack's. The learned potential is poor for open 4f shells, so it melted Y in place of Gd, and only the DFT relaxation tells the two apart. There Gd is trivalent, with its 4f electrons held in the core, so their levels are left out of the gap. Our DFT code has no PAW file of Eu, Gd or Yb with 4f in the core, so VASP calculated these cells. The undoped ones are our DFT code's.", "check_against_measurements": "This method missed its check: for six elements, differences between mean shifts were 0.32 V off, where 0.25 was allowed and predicting no change gives 0.44. That supports a large change's direction, and not its size. The other quantities are unchecked. Measured with Gd alone, in other stacks: about −0.35 V from a cap of unknown dose, though +0.11 V without the gate's silicon overlayer (Caraveo-Frescas et al., Applied Physics Letters, 2012). No measured shift was compared for In.", "limits": "There is no silicon channel, gate metal or fixed charge, and the layer was put at the interface by hand. The potentials have no explicit long-range electrostatics. PET-MAD's energies favour large dipoles more than r²SCAN's do, so it probably exaggerates differences between layers. The slab's free faces can set its gap. The melt's height is fixed by an assumed volume for each oxide, which the added thickness mostly repeats.", "note": "This is one small glass. Its step scatters from glass to glass by 0.6 to 1.2 V, depending on the layer, so only the mean of many is a prediction. A state's shares are of its weight inside VASP's PAW spheres, and another division would give other shares.", "zero_of_the_shifts": "The blank only adds HfO₂ to HfO₂, which should shift nothing, yet its vacuum step lies 0.26 ± 0.05 V from that of the stack with no layer, for an unknown cause. So the zero of these shifts is unsure by about that much, and those from the blank were mostly more negative than the measured ones.", "threshold_shift_of_all_cells_V": {"mean": -0.324, "standard_error": 0.075, "cells": 127, "mean_from_the_stack_with_no_layer": -0.064}, "r2SCAN": {"vacuum_step_hafnia_less_silica_eV": -1.903, "slab_gap_eV": 3.222, "highest_filled_state_shares": {"Si": 0.01, "O": 0.97, "Hf": 0.0, "Gd": 0.02, "In": 0.0}, "lowest_empty_state_shares": {"Si": 0.0, "O": 0.38, "Hf": 0.12, "Gd": 0.07, "In": 0.42}, "threshold_shift_V": 0.395, "largest_force_left_eV_per_angstrom": 0.079, "dopants": {"Gd": {"effective_coordination_number": 4.54, "oxygen_bond_angstrom": 2.242, "share_of_its_oxygens_on_Si": 0.73, "share_of_its_oxygens_on_Hf": 0.38}, "In": {"effective_coordination_number": 5.16, "oxygen_bond_angstrom": 2.177, "share_of_its_oxygens_on_Si": 0.11, "share_of_its_oxygens_on_Hf": 0.89}}, "Si_O_Si_bridges": 39, "oxygens_on_one_Si": 18, "O_O_bonds": 0}, "structure_from_the_learned_potentials": {"cell_angstrom": [10.5, 10.5, 29.0], "elements": "Si O O O O O O Si O Si O O Si O Si Si O O O O O O O Si O Si Si Si O Si O O Si O Si O O O Si Si O O O O O O Si Si O O O O O O Si Si O O O O O Si Si O O O O Si O Si O Si O Hf Hf O Hf Hf Hf O O Hf Hf O O Hf Hf O Hf O O O O O O O Hf O Hf Hf O O O Hf O O O O O O Hf O O Hf O O O Hf O O O Hf O O O Hf O Hf O O O O O O O Hf Hf O Hf Hf O O O O O Gd Gd O O O Gd O Gd O Gd O O In Gd O O O In O", "tags": "00010101010100010110011010101001110000010110100111100011001011001011111012222121222122121121212221111221221122111111122222211221112121211221211111111111111111111111", "positions_angstrom": [[4.192, 7.309, 6.211], [10.113, 2.678, 6.887], [5.676, 0.878, 5.089], [3.569, 5.149, 12.187], [7.445, 2.252, 6.595], [6.997, 1.48, 13.002], [2.158, 2.069, 6.366], [6.332, 0.378, 12.03], [2.629, 6.923, 5.984], [0.762, 0.466, 15.778], [1.363, 6.406, 8.312], [4.928, 5.97, 9.945], [7.486, 5.762, 8.546], [6.693, 7.176, 8.433], [5.198, 10.013, 5.908], [8.386, 0.298, 9.776], [8.448, 8.192, 6.345], [7.768, 5.418, 10.102], [7.127, 8.74, 15.751], [10.499, 6.681, 5.944], [5.989, 3.708, 5.222], [1.638, 6.278, 11.072], [9.927, 6.862, 10.124], [3.377, 1.341, 7.162], [1.545, 10.413, 12.028], [1.363, 6.176, 6.684], [4.33, 2.549, 11.856], [5.959, 2.256, 5.972], [3.978, 2.684, 13.42], [1.162, 3.162, 7.048], [6.44, 9.789, 6.93], [2.087, 7.244, 16.485], [0.997, 7.061, 9.776], [1.597, 8.536, 9.76], [8.837, 1.728, 7.192], [5.156, 6.067, 5.852], [8.263, 9.516, 8.748], [6.666, 4.734, 7.592], [5.213, 7.354, 9.05], [10.288, 3.738, 12.853], [4.788, 8.552, 5.305], [6.977, 0.41, 10.538], [8.588, 6.851, 12.372], [4.737, 2.256, 7.072], [9.458, 0.112, 11.006], [1.644, 3.34, 8.603], [6.424, 5.077, 5.998], [5.955, 9.743, 16.302], [4.424, 9.138, 16.073], [5.378, 3.677, 11.329], [4.773, 0.947, 11.647], [8.926, 6.031, 7.862], [8.643, 1.626, 8.8], [3.774, 10.405, 6.578], [5.026, 5.296, 11.45], [8.981, 5.964, 11.1], [4.245, 7.67, 7.809], [7.83, 5.786, 5.497], [4.842, 8.584, 10.038], [1.404, 4.589, 6.361], [1.231, 4.496, 13.191], [0.33, 0.841, 11.542], [8.938, 6.659, 6.352], [8.978, 0.225, 6.58], [6.06, 0.746, 15.706], [2.813, 1.052, 8.659], [2.189, 6.774, 13.748], [2.088, 2.224, 9.629], [0.779, 1.504, 10.121], [2.118, 5.734, 12.489], [1.09, 1.375, 17.071], [8.029, 9.513, 7.138], [9.462, 4.308, 18.28], [9.539, 1.482, 23.484], [4.292, 9.316, 22.383], [0.793, 7.877, 23.907], [6.04, 1.48, 23.484], [0.586, 2.831, 18.331], [9.539, 6.732, 23.483], [4.327, 9.574, 20.331], [2.541, 8.199, 22.09], [7.789, 9.318, 22.386], [2.541, 6.728, 23.48], [4.379, 4.257, 20.24], [0.787, 5.436, 23.85], [0.79, 4.065, 22.381], [9.617, 5.663, 19.779], [7.785, 5.438, 23.856], [2.516, 10.428, 19.714], [3.229, 5.524, 17.852], [7.791, 2.631, 23.91], [9.392, 9.159, 18.217], [6.041, 2.951, 22.095], [4.181, 6.801, 19.718], [7.792, 7.88, 23.911], [4.29, 7.877, 23.909], [7.789, 4.068, 22.384], [10.457, 2.144, 12.509], [7.902, 7.748, 17.452], [5.921, 0.097, 19.693], [7.745, 9.883, 20.267], [2.54, 2.948, 22.089], [4.288, 2.628, 23.909], [3.981, 7.401, 17.636], [7.786, 0.189, 23.859], [9.528, 0.229, 21.899], [2.602, 8.897, 18.364], [7.706, 6.172, 15.848], [0.793, 2.627, 23.908], [2.536, 0.224, 21.898], [2.523, 5.311, 19.734], [5.992, 7.047, 17.924], [6.309, 9.7, 17.918], [4.382, 3.033, 18.504], [0.807, 4.132, 16.528], [0.67, 4.263, 20.264], [9.868, 0.854, 15.119], [0.791, 9.315, 22.382], [9.539, 8.203, 22.095], [6.036, 0.228, 21.899], [0.787, 0.186, 23.851], [4.29, 4.066, 22.382], [2.537, 5.474, 21.897], [0.927, 1.269, 19.689], [2.446, 3.402, 18.799], [6.041, 6.729, 23.483], [6.034, 5.477, 21.897], [6.0, 5.891, 19.753], [0.734, 9.32, 20.194], [0.893, 6.644, 19.355], [4.291, 0.186, 23.854], [9.731, 6.818, 17.238], [6.041, 8.202, 22.095], [9.113, 1.731, 18.694], [9.528, 5.478, 21.898], [7.73, 3.179, 18.528], [9.636, 0.046, 19.731], [9.54, 2.953, 22.095], [2.54, 1.479, 23.482], [0.696, 8.146, 17.865], [4.29, 5.435, 23.853], [6.019, 4.459, 18.286], [7.79, 4.323, 20.249], [3.924, 1.085, 18.778], [6.216, 2.013, 19.176], [4.057, 1.559, 15.143], [8.087, 1.889, 14.729], [4.295, 3.323, 16.45], [9.329, 3.798, 14.187], [0.73, 9.347, 16.132], [2.456, 8.657, 14.869], [7.94, 6.811, 19.437], [2.56, 5.178, 15.692], [9.682, 4.561, 11.606], [6.988, 7.571, 13.517], [2.184, 0.442, 14.915], [6.239, 9.444, 12.756], [9.412, 4.907, 16.063], [3.118, 9.78, 10.409], [3.039, 2.63, 10.832], [4.514, 6.307, 15.75], [7.602, 3.408, 16.436], [6.002, 4.993, 16.22], [5.893, 6.109, 12.512]]}, "structure_after_r2SCAN": {"cell_angstrom": [10.5, 10.5, 29.0], "elements": "Si O O O O O O Si O Si O O Si O Si Si O O O O O O O Si O Si Si Si O Si O O Si O Si O O O Si Si O O O O O O Si Si O O O O O O Si Si O O O O O Si Si O O O O Si O Si O Si O Hf Hf O Hf Hf Hf O O Hf Hf O O Hf Hf O Hf O O O O O O O Hf O Hf Hf O O O Hf O O O O O O Hf O O Hf O O O Hf O O O Hf O O O Hf O Hf O O O O O O O Hf Hf O Hf Hf O O O O O Gd Gd O O O Gd O Gd O Gd O O In Gd O O O In O", "tags": "00010101010100010110011010101001110000010110100111100011001011001011111012222121222122121121212221111221221122111111122222211221112121211221211111111111111111111111", "positions_angstrom": [[4.192, 7.309, 6.211], [10.113, 2.678, 6.887], [5.676, 0.878, 5.089], [3.602, 5.164, 12.083], [7.445, 2.252, 6.595], [6.842, 1.538, 12.762], [2.158, 2.069, 6.366], [6.206, 0.365, 11.871], [2.629, 6.923, 5.984], [0.686, 0.481, 15.408], [1.363, 6.406, 8.312], [4.952, 5.94, 9.88], [7.486, 5.762, 8.546], [6.693, 7.176, 8.433], [5.198, 10.013, 5.908], [8.33, 0.304, 9.749], [8.448, 8.192, 6.345], [7.753, 5.401, 10.095], [7.187, 8.836, 15.4], [10.499, 6.681, 5.944], [5.989, 3.708, 5.222], [1.67, 6.274, 10.87], [9.881, 6.91, 10.086], [3.377, 1.341, 7.162], [1.424, 10.184, 12.073], [1.363, 6.176, 6.684], [4.26, 2.532, 11.751], [5.959, 2.256, 5.972], [3.969, 2.739, 13.309], [1.162, 3.162, 7.048], [6.44, 9.789, 6.93], [2.092, 7.302, 16.144], [0.929, 7.114, 9.692], [1.452, 8.611, 9.641], [8.837, 1.728, 7.192], [5.156, 6.067, 5.852], [8.263, 9.516, 8.748], [6.666, 4.734, 7.592], [5.213, 7.354, 9.05], [10.362, 3.699, 12.632], [4.788, 8.552, 5.305], [6.864, 0.395, 10.392], [8.688, 6.72, 12.373], [4.737, 2.256, 7.072], [9.351, 0.116, 11.023], [1.644, 3.34, 8.603], [6.424, 5.077, 5.998], [5.996, 9.807, 15.933], [4.454, 9.277, 15.662], [5.316, 3.598, 11.13], [4.635, 0.916, 11.526], [8.926, 6.031, 7.862], [8.643, 1.626, 8.8], [3.774, 10.405, 6.578], [5.062, 5.217, 11.344], [9.014, 5.913, 11.033], [4.245, 7.67, 7.809], [7.83, 5.786, 5.497], [4.784, 8.544, 10.066], [1.404, 4.589, 6.361], [1.283, 4.474, 12.983], [0.3, 0.701, 11.514], [8.938, 6.659, 6.352], [8.978, 0.225, 6.58], [6.132, 0.842, 15.459], [2.813, 1.052, 8.659], [2.132, 6.794, 13.477], [2.029, 2.181, 9.609], [0.848, 1.23, 10.061], [2.128, 5.722, 12.267], [0.964, 1.4, 16.705], [8.029, 9.513, 7.138], [9.438, 4.35, 17.825], [9.536, 1.591, 22.963], [4.288, 9.424, 21.862], [0.789, 7.985, 23.386], [6.037, 1.589, 22.964], [0.569, 2.925, 17.923], [9.536, 6.84, 22.962], [4.307, 9.731, 19.834], [2.538, 8.308, 21.57], [7.786, 9.427, 21.865], [2.537, 6.837, 22.959], [4.381, 4.366, 19.774], [0.783, 5.545, 23.329], [0.787, 4.174, 21.86], [9.631, 5.784, 19.224], [7.782, 5.547, 23.335], [2.524, 10.574, 19.19], [3.309, 5.567, 17.416], [7.788, 2.739, 23.389], [9.384, 9.256, 17.77], [6.037, 3.06, 21.574], [4.165, 6.907, 19.251], [7.788, 7.988, 23.39], [4.286, 7.986, 23.388], [7.785, 4.177, 21.863], [10.562, 2.114, 12.342], [7.905, 7.845, 17.11], [5.927, 0.205, 19.229], [7.744, 9.987, 19.788], [2.537, 3.057, 21.568], [4.285, 2.736, 23.388], [3.982, 7.485, 17.201], [7.782, 0.298, 23.338], [9.525, 0.338, 21.378], [2.63, 9.032, 17.885], [7.772, 6.312, 15.501], [0.789, 2.736, 23.387], [2.532, 0.333, 21.377], [2.521, 5.393, 19.254], [5.994, 7.123, 17.482], [6.328, 9.703, 17.546], [4.378, 3.162, 18.068], [0.833, 4.203, 16.166], [0.641, 4.362, 19.757], [9.804, 0.79, 14.697], [0.787, 9.424, 21.861], [9.535, 8.312, 21.574], [6.032, 0.337, 21.378], [0.783, 0.295, 23.33], [4.287, 4.175, 21.861], [2.533, 5.583, 21.376], [0.902, 1.376, 19.28], [2.44, 3.464, 18.369], [6.037, 6.837, 22.962], [6.031, 5.586, 21.376], [5.989, 5.995, 19.283], [0.748, 9.416, 19.635], [0.965, 6.734, 18.959], [4.287, 0.294, 23.333], [9.721, 6.83, 17.088], [6.038, 8.31, 21.574], [9.066, 1.817, 18.239], [9.524, 5.587, 21.377], [7.696, 3.27, 18.092], [9.623, 0.158, 19.237], [9.536, 3.061, 21.574], [2.537, 1.588, 22.961], [0.729, 8.248, 17.52], [4.286, 5.544, 23.332], [6.019, 4.562, 17.84], [7.783, 4.421, 19.766], [3.905, 1.189, 18.181], [6.18, 2.11, 18.731], [4.027, 1.52, 15.001], [8.038, 1.922, 14.437], [4.31, 3.441, 16.06], [9.359, 3.81, 13.912], [0.682, 9.359, 15.757], [2.412, 8.742, 14.447], [7.907, 6.913, 19.054], [2.62, 5.19, 15.264], [9.788, 4.496, 11.354], [6.995, 7.546, 13.369], [2.122, 0.515, 14.601], [6.142, 9.451, 12.628], [9.441, 5.007, 15.682], [3.034, 9.778, 10.321], [2.892, 2.645, 10.85], [4.558, 6.464, 15.317], [7.563, 3.536, 16.029], [6.019, 5.102, 15.765], [5.988, 5.915, 12.438]]}, "run_times": ["melt and quench of 2 cells with the learned potential PET-MAD, 64 runs (164 atoms): 2,525 to 8,018 s each on 4 vCPUs (AMD EPYC, Intel Xeon).", "r²SCAN relaxation in VASP, 128 runs (164 atoms): 1,011 to 12,956 s each on 16 vCPUs (AMD EPYC, Intel Xeon).", "HSE06 single point in VASP, 4 runs (164 atoms): 1,352 to 2,880 s each on 16 vCPUs (AMD EPYC)."]}